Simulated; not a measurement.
{"fragment": "Rh(acac)3", "formula": "RhC15H21O6", "covered_by": "CO*, 10 in the cell, or 5.6 a nm²", "abbreviations": {"acac": "acetylacetonate, C5H7O2"}, "face": "Rh(211)", "about": "Part of a network of reactions for the thermal atomic layer deposition of Rh on itself. The slab was cut from the crystal at rev-vdW-DF2's lattice (a = 3.811 Å), and is 8.4 Å thick, with its lowest 50% of atoms held. It has (111) terraces three atoms wide, between (100) steps. In rev-vdW-DF2's tests of this slab with Cl, CO and an adatom, a finer k-mesh than the energies' moved an energy of adsorption by up to 0.02 eV (1.3%), a wider cell (where the site was the same) by 0.006 eV (0.4%), and more held layers by 0.03 eV (1.7%), where the percentages are of those energies' mean size. The clean slab has no moment in rev-vdW-DF2, but r²SCAN+rVV10 has a magnetic state that is 2 meV an atom lower, which isn't used.", "method": "Plane-wave PAW DFT in our DFT code. rev-vdW-DF2 made the structures and vibrations, from starts that learned potentials proposed, and r²SCAN+rVV10, optB88-vdW and RPBE are single points on those structures. optB88-vdW is close kin to rev-vdW-DF2, so their agreement shows little. RPBE has no dispersion, so it binds large fragments too weakly, to the slab and to each other. A star marks what is adsorbed. Energies are electronic, with no zero-point energy unless they say so. PET-MAD ran with D3 dispersion. The slab is Rh120, with its lowest 60 atoms held, in a cell of 1.78 nm² by 30 Å, with a dipole correction. Its k-mesh is 2×2 shifted for structures and 2×2 shifted for energies, which are extrapolated from a Gaussian smearing of 0.2 eV. Each energy had a search for lower electronic states. rev-vdW-DF2's also tested for a magnet, and the other methods have spin only where it found one. In a bond or a structure the slab's atoms are marked (s) and the layer's (l), and z is from the slab's highest atom under the layer alone. Atoms count as bonded within 1.22 times the sum of their covalent radii plus 0.1 Å, and hollows of different stacking aren't told apart. Wavenumbers are with the slab held still, so by the reduced mass the stretch of a bond to one of its atoms is too low, by up to about half where that atom is much the lighter. The layer is held still too, so the stretch of a heavy atom's bond to one of its light atoms can be several times too low. The layer's copies are spectators, and whatever the equation names is added to them. Every structure has that same count, which stay whole on the slab but are arranged anew, and its energy is taken against the layer alone, as its own search arranged it, which needn't be the lowest way. What is added can squeeze the spectators into the rest of a small cell, which can cost more than on a wide face at this coverage. Only a metal atom that is added, bare or in a complex, may bond to spectators, and not if one of its ligands is their like. Any other bond to one counts as another species, and so as another step. Whether such a layer would form, or last at a process's temperature, isn't tested here.", "the_layer_alone_in_rev-vdW-DF2": {"copies_by_their_bonds": {"C to 2 Rh": 10}}, "known_errors": ["Against 9 binding energies of H, O and small molecules on Ru, Rh and Ir, derived from measurements, the mean absolute error was 0.33 eV (29% of the mean size) in rev-vdW-DF2, 0.49 (43%) in r²SCAN+rVV10, 0.33 (29%) in optB88-vdW and 0.29 (25%) in RPBE. In rev-vdW-DF2, all of them were too strong. RPBE's error is mostly that of NH₃ and two alkanes, which it binds too weakly or not at all. In rev-vdW-DF2, 7 differences between them of over 0.2 eV (0.61 on average) were 25% off, and 100% had the right sign. So rev-vdW-DF2 missed our pass mark (0.2 eV and 25%, with differences under 50% off and 85% right in sign). Trends between faces are barely tested. No measured case had a halogen, a precursor or a large ligand, or was on Mo or a compound.", "In all 26 whole reactions that were checked against tabulated enthalpies (of metal halides, carbonyls and RuO₄), all four methods put the way from the gaseous precursor to the film too far uphill, by a mean 1.6 to 1.9 eV a molecule (47% to 57% of the mean size). Their spread doesn't show this error, and how it's shared among the steps is unknown.", "That check is of clean faces. Among spectators only two values were checked, water's binding among O on Ru and CO's barrier to burning among O on Rh (with 0.44 of a layer, against the measured 0.5), and the mean absolute error was 0.18 eV (20% of the mean size) in rev-vdW-DF2, 0.33 (37%) in r²SCAN+rVV10, 0.18 (21%) in optB88-vdW and 0.27 (30%) in RPBE. These are too few for a pass.", "A lower arrangement may exist. A fragment that is no step's reactant has seldom had such a start.", "Of 161 random states and tops on covered faces, a search twice as long from another seed found one lower by over 0.1 eV for 29 (18%), by 1.12 eV at most, and only a higher one for 25. It found one for 1 of the 2 that had none.", "In 14 random cases with no spin in the narrower cells, VASP's r²SCAN+rVV10 gave the saddles' heights over their two ends within 0.008 eV of this program's on average (1.0% of their mean size), and 0.04 eV at worst."], "search": "The learned potential PET-MAD relaxed 56 starts, and then 32 changes to the lowest. The starts brought the free molecule down onto the layer or into a hole in it, or took its poses from the clean face, so a lower form may lie behind a barrier. One more had DFT's state on the clean face, held while the spectators settled. Another learned potential relaxed the lowest again. DFT relaxed 6 of the proposed structures.", "reaction": "Rh(acac)3(g) → Rh(acac)3*", "its_energy_eV": {"covered": {"rev-vdW-DF2": -2.45, "r²SCAN+rVV10": -3.27, "optB88-vdW": -2.62, "RPBE": 1.91, "range": "5.18 eV, 202% of their mean size (0.82 eV without RPBE)", "signs": "differ, but only by RPBE's"}, "clean": {"rev-vdW-DF2": -2.83, "r²SCAN+rVV10": -3.49, "optB88-vdW": -2.98, "RPBE": 0.02}}, "rise_from_the_clean_face_eV": {"rev-vdW-DF2": 0.37, "r²SCAN+rVV10": 0.21, "optB88-vdW": 0.36, "RPBE": 1.88, "range": "1.67 eV, 237% of their mean size (0.16 eV without RPBE)", "signs": "agree"}, "in_rev-vdW-DF2": {"bonded": "C to 1 Rh (×4); O to 1 Rh (×2)", "bonded_on_the_clean_face": "C to 1 Rh (×3); O to 1 Rh", "bonds_to_the_slab_Å": {"C20–Rh(s)": [2.15], "O21–Rh(s)": [2.3], "C22–Rh(s)": [2.19], "C36–Rh(s)": [2.18], "C38–Rh(s)": [2.17], "O43–Rh(s)": [2.16]}, "own_bonds_Å": {"C2–C6": 1.5, "Rh1–O7": 2.0, "C6–O7": 1.29, "C6–C8": 1.4, "C8–C10": 1.41, "C10–C11": 1.5, "Rh1–O15": 1.99, "C10–O15": 1.28, "C16–C20": 1.5, "Rh1–O21": 2.03, "C20–O21": 1.36, "C20–C22": 1.44, "C22–C24": 1.45, "C24–C25": 1.49, "Rh1–O29": 2.01, "C24–O29": 1.26, "C30–C34": 1.49, "Rh1–O35": 2.01, "C34–O35": 1.27, "C34–C36": 1.45, "C36–C38": 1.44, "C38–C39": 1.5, "Rh1–O43": 2.02, "C38–O43": 1.37}, "bader_charge_e": 0.11, "bader_charges_e": {"Rh1": 1.41, "C2": 0.03, "C6": 0.72, "O7": -1.04, "C8": -0.04, "C10": 0.74, "C11": 0.02, "O15": -1.04, "C16": 0.02, "C20": 0.51, "O21": -0.99, "C22": -0.12, "C24": 0.81, "C25": 0.01, "O29": -1.03, "C30": -0.0, "C34": 0.8, "O35": -1.03, "C36": -0.11, "C38": 0.5, "C39": 0.03, "O43": -0.99}, "work_function_eV": {"the_layer_alone": 6.59, "with_it": 4.86}, "wavenumbers_cm-1": "4 37 47 53 66 72 79 87 91 92 95 113 121 126 165 169 170 187 189 191 203 211 216 229 234 245 255 260 266 272 298 323 330 354 356 369 417 420 429 451 460 465 508 519 543 574 587 602 610 646 654 667 679 688 766 774 795 846 858 895 902 928 943 966 976 977 984 991 998 1003 1004 1007 1014 1018 1020 1128 1133 1192 1206 1208 1241 1250 1258 1312 1319 1338 1347 1348 1350 1363 1377 1383 1395 1397 1405 1410 1412 1415 1418 1420 1425 1426 1431 1450 1488 1508 1510 1532 2742 2844 2933 2945 2953 2954 2958 2997 3006 3010 3012 3013 3018 3038 3039 3059 3060 3061 3068 3074 3117", "to_the_nearest_spectators_Å": ["H42–O(l) 2.40", "H27–O(l) 2.48", "H31–O(l) 2.48"], "structure_Å": "Rh1 0.00 0.00 3.15; C2 -0.03 -2.40 6.66; H3 -1.10 -2.35 6.92; H4 0.57 -2.37 7.58; H5 0.14 -3.36 6.16; C6 0.31 -1.27 5.73; O7 -0.35 -1.30 4.62; C8 1.27 -0.32 6.10; H9 1.76 -0.47 7.06; C10 1.63 0.83 5.38; C11 2.67 1.77 5.93; H12 3.02 1.47 6.92; H13 2.26 2.79 5.99; H14 3.52 1.81 5.23; O15 1.16 1.20 4.25; C16 1.03 3.49 1.86; H17 1.81 3.40 1.08; H18 1.52 3.29 2.83; H19 0.62 4.51 1.86; C20 -0.05 2.47 1.67; O21 0.38 1.19 1.55; C22 -1.39 2.76 2.11; H23 -1.63 3.82 2.27; C24 -2.20 1.90 2.96; C25 -3.64 2.24 3.21; H26 -4.25 1.69 2.47; H27 -3.84 3.31 3.06; H28 -3.94 1.91 4.21; O29 -1.74 0.91 3.59; C30 2.84 -3.04 2.31; H31 3.62 -2.52 2.87; H32 3.18 -3.14 1.25; H33 2.70 -4.07 2.68; C34 1.56 -2.28 2.34; O35 1.64 -1.07 2.70; C36 0.33 -2.99 2.05; H37 0.37 -4.05 2.31; C38 -0.98 -2.42 1.92; C39 -2.18 -3.16 2.44; H40 -3.08 -2.98 1.84; H41 -2.38 -2.79 3.46; H42 -1.99 -4.24 2.48; O43 -1.14 -1.06 1.87; Rh(s) -1.31 2.54 -0.07; Rh(s) -0.68 -0.13 -0.02; Rh(s) -0.20 -2.83 -0.06; O(l) -3.20 -6.05 1.47; O(l) -5.47 4.21 1.43; O(l) 6.07 -2.86 2.63"}, "run_times": ["a search for a fragment's layers with the learned potential PET-MAD (192 atoms): 8,826 s on 16 vCPUs (AMD EPYC).", "anneals by molecular dynamics, and relaxations with a learned potential, and not DFT (140 atoms): 63 s on one shared H100.", "relaxations with a learned potential, and not DFT, 2 runs (140 to 183 atoms): 2 to 3 s each on one shared H100.", "rev-vdW-DF2 relaxation of a slab in our DFT code, 10 runs (140 to 183 atoms): 772 to 2,329 s each on 16 vCPUs (AMD EPYC, Intel Xeon).", "rev-vdW-DF2 single point on a slab in our DFT code, with a search for lower electronic states, 5 runs (140 to 183 atoms): 84 to 1,003 s each on 16 vCPUs (AMD EPYC).", "a search for a fragment's poses with the learned potential PET-MAD (163 atoms): 2,488 s on 16 vCPUs (AMD EPYC).", "a search for a fragment's poses among spectators with the learned potential PET-MAD (183 atoms): 1,513 s on 16 vCPUs (AMD EPYC).", "a search for spectators' places around a held fragment with the learned potential PET-MAD (183 atoms): 270 s on 16 vCPUs (Intel Xeon).", "r²SCAN+rVV10 single point on a slab in our DFT code, with a search for lower electronic states, 2 runs (140 to 183 atoms): 378 to 639 s each on 16 vCPUs (AMD EPYC).", "optB88-vdW single point on a slab in our DFT code, with a search for lower electronic states, 2 runs (140 to 183 atoms): 132 to 174 s each on 16 vCPUs (AMD EPYC, Intel Xeon).", "RPBE single point on a slab in our DFT code, with a search for lower electronic states, 2 runs (140 to 183 atoms): 171 to 196 s each on 16 vCPUs (Intel Xeon).", "rev-vdW-DF2 force constants of an adsorbate by finite differences in our DFT code, 8 runs (183 atoms): 1,412 to 3,337 s each on 16 vCPUs (AMD EPYC, Intel Xeon)."]}